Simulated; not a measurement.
{"formula": "Sr2CaPd8Pt", "space_group": "R-3m", "property": "plasma frequency and Fermi velocity", "method": {"name": "r²SCAN", "program": "The DFT code and BoltzTraP2 26.3.1", "known_error": "In our tests on 28 metals, its plasma frequencies missed the measured ones by 13% in the median and were mostly too high, most of all in the magnets Fe and FeSn, at 1.7 and 2.6 times the measured."}, "notes": ["BoltzTraP2 interpolated the bands from 1794 irreducible k-points. The sums over the Fermi surface are at 300 K, without spin–orbit coupling. The plasma frequency is Drude's, unscreened. All electrons are taken to have one mean free path λ, which isn't calculated. Correlations that make electrons heavier are left out."], "structure": {"cell": {"a": 5.413, "c": 26.94}, "sites": [["Sr", "6c", 0, 0, 0.1397], ["Ca", "3a", 0, 0, 0], ["Pd", "6c", 0, 0, 0.3323], ["Pd", "18h", 0.1664, 0.8336, 0.2504], ["Pt", "3b", 0, 0, 0.5]], "relaxed_in": "r²SCAN", "starting_structure": "a calculated one from the Open Quantum Materials Database"}, "values": {"plasma_frequency_eV": 2.81, "rms_fermi_velocity_1e5_m_per_s": 2.69, "resistivity_times_mean_free_path_1e-16_ohm_m2": 19.8, "lowest_plasma_frequency_eV": 2.17, "highest_plasma_frequency_eV": 3.07, "resistivity_times_mean_free_path_along_best_axis_1e-16_ohm_m2": 16.2, "resistivity_times_mean_free_path_along_worst_axis_1e-16_ohm_m2": 35.9}, "ground_state": {"method": "r²SCAN", "program": "dft", "energy_above_hull_meV_per_atom": 30, "magnetic_order": "none"}, "notes_on_the_results": {"notes": ["The plasma frequency is 3.07 eV in the ab plane and 2.17 along c, with a root mean square of 2.81. On their own k-mesh, these sums have 0.79 states per eV and atom at the Fermi level.", "The resistivity times λ is 16.2 × 10⁻¹⁶ Ω m² in the ab plane and 35.9 along c, with a harmonic mean of 19.8."]}, "run_times": {"this_property": ["r²SCAN single point with band energies, 11 runs (12 atoms, 242 k-points): from 10 s (bands at 48 k-points) to 58 s (bands at 598 k-points) on 16 vCPUs (AMD EPYC), summing to 6.3 min.", "BoltzTraP2, band interpolation and Boltzmann transport, 5 runs (12 atoms, 7 bands): from 3 s (48 irreducible k-points) to 28 s (1,794 irreducible k-points) on 4 vCPUs (AMD EPYC), summing to 49 s.", "Together these used 1.7 vCPU-hours."]}}